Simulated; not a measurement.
{"formula": "Ag4CuF6", "space_group": "P4/mnc", "property": "magnetic ground state among collinear orders", "method": {"name": "r²SCAN+U (U = 3 eV on Cu)", "program": "dft", "known_error": "It can choose the wrong order, or give one to a crystal that really has none, and on three antiferromagnets of divalent Cu in our tests, r²SCAN with a U made the strongest coupling 1.3 to 1.9 times the measured one. Its competing phases and elements may have used any of our builds. Put on one zero, their energies agreed within 0.13 meV per atom in nine of ten, but about one magnetic run in fifty ended in another state."}, "notes": ["The moments are spins alone, and a site's is that within a sphere whose radius is about 0.4 of its atom's shortest bond.", "A label such as F1 counts that element's sites, in the structure's order.", "In our tests on five chlorides and bromides, the gap in r²SCAN with a U was up to 1.5 eV too narrow. We have tested no fluoride, whose gap may be several eV too narrow.", "Where Cu is beyond divalent, the gap and the moments can be false: r²SCAN with a U gave both to LaCuO₃, whose films are paramagnetic metals (Wang et al., arXiv:2504.07369, 2025)."], "caution": "Some of these results are doubtful; see the notes after them.", "structure": {"cell": {"a": 6.659, "c": 6.789}, "sites": [["Ag", "8g", 0.1484, 0.6484, 0.25], ["Cu", "2a", 0, 0, 0], ["F", "4e", 0, 0, 0.2749], ["F", "8h", 0.1113, 0.2986, 0]], "relaxed_in": "r²SCAN+U (U = 3 eV on Cu)", "starting_structure": "a calculated one from the Alexandria database"}, "values": {"magnetic_order": "ferromagnetic", "kind_of_order_is_decided_in_this_method": false, "net_moment_μB_per_formula_unit": 1.0, "magnetisation_T": 0.077, "site_moments_μB": {"Cu": 0.78, "F1": 0.06}, "list_of_orders": [{"order": "spins opposed in half of the Cu–Cu pairs at 5.80 Å, all at 6.66 Å and all at 6.79 Å", "energy_meV_per_magnetic_atom": -0.4}, {"order": "spins opposed in half of the Cu–Cu pairs at 5.80 Å, half at 6.66 Å and all at 6.79 Å", "energy_meV_per_magnetic_atom": -0.4}, {"order": "spins opposed in half of the Cu–Cu pairs at 5.80 Å, none at 6.66 Å and all at 6.79 Å", "energy_meV_per_magnetic_atom": -0.3}, {"order": "spins opposed in half of the Cu–Cu pairs at 5.80 Å, all at 6.66 Å and none at 6.79 Å", "energy_meV_per_magnetic_atom": -0.2}, {"order": "spins opposed in all of the Cu–Cu pairs at 5.80 Å, none at 6.66 Å and none at 6.79 Å", "energy_meV_per_magnetic_atom": -0.1}, {"order": "parallel spins", "energy_meV_per_magnetic_atom": 0}]}, "ground_state": {"method": "r²SCAN+U", "program": "dft", "energy_above_hull_meV_per_atom": 50}, "notes_on_the_results": {"notes": ["By their coarse meshes of k-points, the list's energies can be several meV off.", "The lowest orders that were compared lie within 1 meV per magnetic atom of each other, so in this method the crystal would order only below about 10 K, if at all, unless other pairs of spins couple more strongly.", "The magnetic order is undecided, since the lowest states are too close to rank with confidence. One of them has opposed spins and no net moment, and the values are for another.", "No state is clearly lower than this one, of those found from eight collinear starts. The list's distances and energies, per Cu, are from rougher runs with fewer k-points, on the structure relaxed from parallel spins. With the full k-points, and relaxed only where that promised a gain, the best other state lies 0.4 meV per Cu lower. That is so slight that parallel spins are shown by convention. The gap depends on the order: in r²SCAN+U and on the same k-points, another state, with opposed spins and no net moment, has a gap that is 0.06 eV wider. The list leaves out further states, from −0.1 up.", "The electrons with a U may settle in several states, and this is the lowest that a search found in this cell."]}}